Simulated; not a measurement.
{"step": "SiCl2F* → SiCl2* + F*", "face": "Mo₃Si(110)", "about": "Part of a network of reactions for the thermal atomic layer deposition of Mo3Si on itself. The slab was cut from the crystal at rev-vdW-DF2's lattice (a = 4.891 Å), and is 6.7 Å thick, with its lowest 44% of atoms held and Si outermost. In rev-vdW-DF2 it had the lowest surface energy of 15 endings of 5 low-index faces that aren't polar, each in its smallest cell, at chemical potentials midway between those of the film's equilibria with its two neighbouring solids. In rev-vdW-DF2's tests of this slab with Cl, CO and an adatom, a finer k-mesh than the energies' moved an energy of adsorption by up to 0.008 eV (0.5%), a wider cell (where the site was the same) by 0.005 eV (0.3%), and more held layers by 0.05 eV (3.1%), where the percentages are of those energies' mean size.", "method": "Plane-wave PAW DFT in our DFT code. rev-vdW-DF2 made the structures and vibrations, from starts that learned potentials proposed, and r²SCAN+rVV10, optB88-vdW and RPBE are single points on those structures. optB88-vdW is close kin to rev-vdW-DF2, so their agreement shows little, and RPBE has no dispersion, so it binds large fragments too weakly. A star marks what is adsorbed. Each fragment is alone in its cell on a clean face, where a film that grows is crowded and rough. Energies are electronic, with no zero-point energy unless they say so. The slab is Mo48Si24, with its lowest 32 atoms held, in a cell of 1.35 nm² by 22.5 Å, with a dipole correction. Its k-mesh is 2×2 shifted for structures and 3×3 shifted for energies, which are extrapolated from a Gaussian smearing of 0.2 eV. Each energy had a search for lower electronic states. rev-vdW-DF2's also tested for a magnet, and the other methods have spin only where it found one. Wavenumbers are with the slab held still, so by the reduced mass the stretch of a bond to one of its atoms is too low, by up to about half where that atom is much the lighter. Reactants and products are each at their lowest found, and apart, from runs that aren't among those timed here. Atoms count as bonded within 1.22 times the sum of their covalent radii plus 0.1 Å, and hollows of different stacking aren't told apart.", "search": "The learned potential PET-MAD began 18 scans and 40 guesses with the bonds half made, and refined the lowest, which it also tried at 24 other places. Another learned potential climbed from 32 copies of the lowest tops. DFT tried 3 of the lowest paths, and a lower one may exist. Moves between sites and conformers are taken to be faster than the step. One calculator jumped between all these structures, which is the likely cause of any warning on its trajectory's energy.", "known_errors": ["Against 15 barriers of small molecules on Ru, Rh, Ir and NiAl, derived from measurements (three are those of functionals that match molecular beams, one of them RPBE), the mean absolute error was 0.41 eV (46% of the mean size) in rev-vdW-DF2, 0.50 (55%) in r²SCAN+rVV10, 0.35 (39%) in optB88-vdW and 0.16 (18%) in RPBE. On average rev-vdW-DF2 put the 7 from the gas 0.56 eV (77%) too low, the 5 splittings on the surface 0.29 eV (31%) too low and the 3 recombinations 0.28 eV (22%) too high. In rev-vdW-DF2, 29 differences between them of over 0.2 eV (0.87 on average) were 58% off, and 86% had the right sign. So rev-vdW-DF2 missed our pass mark (0.2 eV and 25%, with differences under 50% off and 85% right in sign). RPBE met it. Trends between faces are barely tested. No measured case had a halogen, a precursor or a large ligand, or was on Mo or a silicide.", "A random 162 steps were searched again on PET-MAD alone, about three times as hard and from another seed. In rev-vdW-DF2 its top was over 0.1 eV lower (about 14% of a typical barrier) in 24, and that much higher in 11. Only 10 of the lower ones were converged saddles that lead to the products, and those were at most 0.5 eV lower.", "As a test of the program alone, VASP made r²SCAN+rVV10 single points on the same structures for 1099 steps of smaller fragments without spin. Its barriers differed from our DFT code's by a mean 0.004 eV (0.6% of their mean size), and by at most 0.03."], "outcome": "The top is a saddle that was converged on DFT's forces, with a negative curvature along its mode. DFT relaxations from its two sides gave the structures before and after it. Those could stop at 0.05 eV/Å, so either may be a shelf and no true minimum.", "top_above_the_reactants_eV": {"rev-vdW-DF2": 0.67, "r²SCAN+rVV10": 0.73, "optB88-vdW": 0.67, "RPBE": 0.59, "range": "0.14 eV, 21% of their mean size (0.06 eV without RPBE)"}, "reaction_energy_eV": {"rev-vdW-DF2": 0.32, "r²SCAN+rVV10": 0.35, "optB88-vdW": 0.35, "RPBE": 0.25, "range": "0.10 eV, 31% of their mean size (0.03 eV without RPBE)", "signs": "agree"}, "rates": {"about": "By transition-state theory, at kT/h over the highest in free energy of the top and the two sides, with no tunnelling, diffusion or count of equivalent paths. Where two fragments meet, a constant is per site, and is to be multiplied by both coverages. The adsorbate's atoms vibrate harmonically on a rigid slab, with imaginary modes and those under 50 cm⁻¹ raised to that, which understates the entropy of what is loosely bound.", "°C": [200, 300, 400], "forward": {"rev-vdW-DF2_zero_point_change_to_the_top_eV": -0.03, "rev-vdW-DF2_prefactor_over_the_top_at_300_°C_per_s": "8.1e+12", "log10_rate_constant_per_s": {"rev-vdW-DF2": [6.0, 7.3, 8.1], "r²SCAN+rVV10": [5.4, 6.7, 7.7], "optB88-vdW": [6.0, 7.3, 8.1], "RPBE": [6.8, 7.9, 8.7], "range": [1.4, 1.2, 1.0], "range_without_RPBE": [0.6, 0.6, 0.4]}}, "backward": {"rev-vdW-DF2_zero_point_change_to_the_top_eV": -0.01, "rev-vdW-DF2_prefactor_over_the_top_at_300_°C_per_s": "5.6e+12", "log10_rate_constant_per_s": {"rev-vdW-DF2": [9.1, 9.7, 10.2], "r²SCAN+rVV10": [8.8, 9.5, 10.0], "optB88-vdW": [9.4, 10.0, 10.4], "RPBE": [9.2, 9.8, 10.3], "range": [0.6, 0.5, 0.4], "range_without_RPBE": [0.6, 0.5, 0.4]}}}, "in_rev-vdW-DF2": {"apart": {"SiCl2F*": "Si to 1 Mo; Cl to 1 Mo", "SiCl2*": "Cl to 1 Mo; Si to 2 Mo and 1 Si", "F*": "F to 1 Si"}, "along_the_path": {"before": {"eV_against_the_top_on_the_structures_mesh": -0.65, "parting_F1–Si2_Å": 1.62, "bonded": "Si to 1 Mo; Cl to 1 Mo"}, "top": {"eV_against_the_top_on_the_structures_mesh": 0.0, "parting_F1–Si2_Å": 2.43, "bonded": "F to 1 Si; Si to 1 Mo and 1 Si"}, "after": {"eV_against_the_top_on_the_structures_mesh": -0.12, "parting_F1–Si2_Å": 3.44, "bonded": "F to 1 Si; Si to 1 Mo and 1 Si"}}, "at_the_top": {"bonds_to_the_slab_Å": {"F1–Si(s)": [1.7], "Si2–Mo(s)": [2.42], "Si2–Si(s)": [2.91]}, "own_bonds_Å": {"Si2–Cl3": 2.07, "Si2–Cl4": 2.07}, "bader_charge_e": -0.81, "bader_charges_e": {"F1": -0.88, "Si2": 1.51, "Cl3": -0.72, "Cl4": -0.72}, "work_function_eV": {"clean": 4.7, "with_it": 5.01}, "d_band_centre_of_the_bonded_atoms_when_clean_eV": -0.28, "largest_move_of_a_slab_atom_Å": 0.14, "wavenumbers_cm-1": "84i 30 55 59 115 130 149 196 243 496 511 531", "structure_Å": "F1 0.00 0.00 1.80; Si2 -1.57 1.85 1.87; Cl3 -2.90 0.63 2.88; Cl4 -0.60 2.86 3.39; Si(s) 0.17 0.28 0.13; Mo(s) -1.44 2.23 -0.52"}}, "run_times": ["a search for a fragment's poses with the learned potential PET-MAD (76 atoms): 462 s on 16 vCPUs (AMD EPYC).", "a search for a step's saddles with the learned potential PET-MAD (76 atoms): 471 s on 16 vCPUs (AMD EPYC).", "rev-vdW-DF2 search for a saddle and its ends in our DFT code, with the learned potential PET-MAD choosing the steps, 2 runs (76 atoms): 566 to 718 s each on 16 vCPUs (AMD EPYC).", "rev-vdW-DF2 relaxation of a slab in our DFT code (72 atoms): 31 s on 16 vCPUs (AMD EPYC).", "rev-vdW-DF2 single point on a slab in our DFT code, with a search for lower electronic states, 3 runs (72 to 76 atoms): 19 to 370 s each on 16 vCPUs (AMD EPYC).", "r²SCAN+rVV10 single point on a slab in our DFT code, with a search for lower electronic states, 2 runs (72 to 76 atoms): 95 to 218 s each on 16 vCPUs (AMD EPYC).", "optB88-vdW single point on a slab in our DFT code, with a search for lower electronic states, 2 runs (72 to 76 atoms): 30 to 75 s each on 16 vCPUs (AMD EPYC).", "RPBE single point on a slab in our DFT code, with a search for lower electronic states, 2 runs (72 to 76 atoms): 39 to 57 s each on 16 vCPUs (AMD EPYC).", "searches for saddles and their ends with a learned potential, and not DFT (76 atoms): 19 s on one shared H100.", "rev-vdW-DF2 force constants of an adsorbate by finite differences in our DFT code (76 atoms): 465 s on 16 vCPUs (AMD EPYC)."]}